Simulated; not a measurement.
{"film": "amorphous In–Zn oxide (In:Zn = 5:1)", "defect": "one added H", "method": "Plane-wave PAW DFT in VASP 6.6.1, with the potentials In_d, Ga_d_GW, Zn, O and H, at 450 eV, in a periodic amorphous cell of about 72 metal atoms, made self-consistent at the one k-point (¼, ¼, ¼). Each run begins with a rough one in PBEsol, which in a charged cell gives a BRMIX warning, as it starts from neutral atoms. Every run is a single point at a structure that r²SCAN relaxed in our DFT code, in a cell that a learned potential had quenched. A defect's structure is a minimum from a search about one site. It needn't be the lowest there, nor its charge the stable one. The cell has one defect for about 100 O, and a uniform background cancels any charge. Its O are matched to the perfect film's by the least movement, which also names any vacant site, and a distance from the defect is from the nearest of that site and its H. r²SCAN and LAK are meta-GGAs, and HSE06 is a screened hybrid. A shift is a core electron's binding energy, as XPS sees it, less its element's mean in the perfect cell. An initial-state shift has no hole, and is that of the depth of r²SCAN's 1s level, for the metals too. A shift with the hole comes from the cost in total energy of taking an electron from one atom's O 1s, In 3d, Ga 2p or Zn 2p shell and out of the cell, while the valence electrons relax, without spin, and the atoms and the other core electrons are held. That cost less the 1s level's depth is set against its mean over eight O, or two atoms of that metal, drawn at random from the perfect cell, and the difference is added to the initial-state shift. A defect's cell is aligned with the perfect one on the levels of the half of the atoms that lie furthest from the defect. The atoms described are any hydroxyl's O, the nearest metal to any H on metal and, where electrons are trapped, the nearby metal or pair of metals whose spheres gain most s electrons in r²SCAN. Beside an H, those must also match the metals that hold the electrons in our DFT code. If that leaves no O or no metal, the most changed one is added, which is that within 4 Å whose 1s level the defect moves most, up or down. In, Ga and Zn count as bonded to O within 2.65, 2.35 and 2.5 Å, and to H within 2.45, 2.2 and 2.25, and H to O within 1.3.", "film's_making": "The film is modelled by 7 cubic, periodic and stoichiometric cells of 174 atoms, with no surface and no hydrogen of their own. A learned potential cooled each from a melt, at 30 K/ps from 1,900 to 700 K, at no pressure. Most compositions were cooled more slowly, but those like this one then tend to crystallise. 1 more of this film's cells was dropped for beginning to crystallise. r²SCAN relaxed the cells to zero pressure, though a cube keeps a shear stress of about 1 GPa, and aged them: it put a vacancy (neutral, and +2) or a proton at each O, or a hydride beside each metal atom, relaxed, undid that and relaxed again, and kept any form that was over 0.04 eV lower with no O–O or metal–metal bond. A wider search can still find lower ones. A sputtered or ALD film isn't made so, and its structure may differ.", "known_errors": "An initial-state shift can have the wrong sign beside a defect: in our first 450 or so defects, r²SCAN's hole added 0.4 to 1.0 eV at a hydroxyl, and took 0.3 to 1.0 eV from a metal with trapped electrons, 0.2 ± 0.1 from a hydride's metal and 0.1 ± 0.2 from an O beside a vacancy. Beside a charged defect that was alone, with no free carriers, the shifts would be roughly 0.2 eV higher for each positive charge and lower for each negative one, which can be 100% of them, and that isn't added. The few drawn atoms leave the zero of the shifts with a hole unsure by about 0.04 eV, or 8% of a shift of 0.5 eV. In five defects' cells, a cutoff of 600 eV or four k-points moved r²SCAN's shifts by at most 0.01 eV, or 2% of their mean size. Between gases, such shifts were within about 5% of those of PySCF with all electrons, though each metal had only two or three gases. No larger cell was tried, and no second code has repeated a film.", "lab_check": "Against hydroxyls' measured O 1s shifts in eight crystalline hydroxides and oxyhydroxides, r²SCAN's were 14% (0.16 eV) off on average, mostly too small, which passes our bar of 25%. LAK's and HSE06's were 12% off. In amorphous InGaZnO₄, ZnGa₂O₄ and ZnAl₂O₄, seven separations of O 1s from a metal's line, less the same in that metal's own oxide, were 92% (0.23 eV) off in r²SCAN, which misses that bar, though the sources themselves scatter by 0.1 to 0.3 eV. The shifts of metal–metal bonds in GaSe and InSe had the right sign and were 33% too small, but are too few for a test. No shift at a vacancy or a hydride was checked.", "series": "XPS shifts: added H atoms in amorphous In–Zn oxide (In:Zn = 5:1)", "cell": {"name": "cell 4, site 123", "atoms_with_no_defect": "In60 Zn12 O102", "side_Å": 13.25, "film's_density_g/cm³": 6.63}, "charge": "−1", "hydrogen_is": "a hydroxyl", "atoms_within_4_Å_of_the_defect_or_described_below,_by_their_numbers_in_this_cell,_xyz_in_Å": "H 174: 0.00 0.00 0.00; O 157: 0.15 0.98 0.03; O 155: -0.49 -1.67 0.22; In 58: -0.09 -1.89 -1.80; In 37: -1.99 1.66 0.44; In 16: 0.81 1.61 1.99; O 141: -2.41 0.68 -1.39; O 123: 1.60 0.44 -2.34; O 98: -2.16 0.21 1.90; Zn 65: -2.19 -1.58 1.06; In 53: 0.66 2.20 -1.80; O 93: 1.39 -0.41 2.54; In 27: 1.15 -2.34 1.38; O 88: 1.94 -2.12 -0.78; In 34: 3.04 -0.37 -1.19; O 138: -0.66 3.06 1.37; O 139: 3.16 1.32 0.07; O 99: -1.62 3.29 -1.39; O 77: -0.45 1.67 -3.55", "about_this_form": ["In r²SCAN this form's highest filled level lies over the conduction edge or within 0.3 eV of it, so in a larger cell the band may take its electrons.", "Its H is bonded as at charge +1, and metals nearby trap the two further electrons. Except in Ga-rich films with no In, such forms nearly always lie over their site's form at +1 in HSE06, even with the Fermi level at the conduction edge.", "The film doesn't go back once this defect is undone, so its changes include a lasting rearrangement."], "atoms": [{"line": "O 1s of atom 157", "is": "a hydroxyl's O", "neighbours_(and_how_many_O_each_metal_has)": "In at 2.17 Å (5 O), In at 2.25 Å (6 O), In at 2.28 Å (6 O); H at 0.995 Å", "from_the_defect_Å": 0.99, "in_the_perfect_film": "In at 2.19 Å (5 O), In at 2.21 Å (5 O), In at 2.23 Å (6 O), In at 2.34 Å (5 O)", "moved_from_there_Å": 0.22, "initial-state_shift_in_r²SCAN_eV": 0.93, "of_which_the_change_from_the_perfect_film_eV": 0.94, "shift_with_the_hole_eV": {"r²SCAN": 1.62, "LAK": 1.76, "HSE06": 1.62}}, {"line": "In 3d of atom 58", "is": "a metal with a share of the trapped electrons", "neighbours": "O at 2.07, 2.26 and 2.28 Å; nearest metal In at 2.93 Å", "from_the_defect_Å": 2.61, "in_the_perfect_film": "O at 2.02, 2.07, 2.21, 2.27 and 2.36 Å; nearest metal In at 3.19 Å", "moved_from_there_Å": 1.06, "s_electrons_gained_in_r²SCAN": 0.23, "initial-state_shift_in_r²SCAN_eV": 0.54, "of_which_the_change_from_the_perfect_film_eV": 0.52, "shift_with_the_hole_eV": {"r²SCAN": -0.13, "LAK": -0.13, "HSE06": -0.15}}], "other_atoms_within_4_Å": {"columns": "the atom (and its neighbours), its distance from the defect in Å, its initial-state shift in r²SCAN, and the change in that from the perfect film, in eV", "rows": ["O 155 (In2Zn) 1.75 -0.05 0.42", "In 37 (6 O) 2.63 -0.51 0.01", "In 16 (5 O) 2.69 0.37 -0.12", "O 141 (In3) 2.86 -0.08 -0.24", "O 123 (In3, was In4) 2.87 -0.07 -0.24", "O 98 (In2Zn) 2.89 -0.79 -0.30", "Zn 65 (4 O) 2.90 -0.43 -0.14", "In 53 (6 O, was 5 O) 2.92 0.60 0.08", "O 93 (In3Zn, was In3) 2.93 0.46 0.56", "In 27 (6 O) 2.95 -0.04 0.29", "O 88 (In4) 2.98 0.16 0.25", "In 34 (5 O) 3.29 -0.10 0.12", "O 138 (In3Zn) 3.41 -0.32 -0.15", "O 139 (In3) 3.42 0.18 0.05", "O 99 (In5, was In4) 3.92 -0.07 0.00", "O 77 (In4) 3.95 0.35 0.14"]}, "initial-state_shifts_in_r²SCAN_of_the_cell's_101_O_other_than_a_hydroxyl's": {"mean_change_from_the_perfect_film_of_the_10_within_4_Å_eV": 0.05, "greatest_eV": {"here": 1.02, "at_the_same_sites_in_the_perfect_film": 0.88}, "number_over_+0.8_eV": {"here": 1, "at_the_same_sites_in_the_perfect_film": 1}}, "rough_addition_to_the_shifts_beside_the_defect_if_it_were_alone,_with_no_background_or_free_carriers,_as_a_point_charge_in_the_film's_calculated_static_permittivity_eV": -0.17, "mean_seconds_for_one_hole_on_16_vCPUs,_with_the_last_two_starting_from_r²SCAN's_orbitals": {"the start in PBEsol": 250, "r²SCAN": 386, "LAK": 654, "HSE06": 2272}, "run_times": ["r²SCAN ground state, with core levels and field gradients, in VASP, 2 runs (174 to 175 atoms): 573 to 588 s each on 16 vCPUs (AMD EPYC, Intel Xeon).", "single points with a core hole in r²SCAN, then LAK, then HSE06, in VASP, 2 runs (175 atoms): 2,813 to 4,315 s each on 16 vCPUs (AMD EPYC, Intel Xeon).", "LAK ground state, with core levels and field gradients, in VASP (175 atoms): 697 s on 16 vCPUs (Intel Xeon).", "HSE06 ground state, with core levels and field gradients, in VASP (175 atoms): 2,729 s on 16 vCPUs (Intel Xeon)."]}